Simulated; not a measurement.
{"formula": "Eu3S2F4", "space_group": "I4/mmm", "property": "Bader charges", "method": {"name": "r²SCAN, with Bader's analysis of the density", "program": "our DFT code", "known_error": "In our tests on over 100 crystals, our DFT code's and VASP's mean charges of an element differed by 0.01 e in the median, and by about 0.3 e at most, in perchlorates, where our DFT code's match a calculation with all the electrons."}, "notes": ["Sites are numbered by element in the order of the structure's list, and are given only where an element's atoms differ by 0.05 e or more.", "A Bader charge is not an oxidation state: in a salt it's usually smaller, and in an alloy it also counts how the atoms share the space.", "Our own script averages the atoms' charges, and gives any maximum of the density on a bond between two like atoms of a non-metal or metalloid to those atoms.", "Electrons between the atoms, as in an electride, count as an atom's unless the density has a maximum there.", "The remaining notes are on the crystal's structure and ground state.", "r²SCAN can make the volume of a compound of divalent Eu 5% too small.", "r²SCAN can choose the wrong magnetic order in a metal."], "caution": "The crystal's structure or ground state is in some doubt; see the notes after the results.", "structure": {"cell": {"a": 3.972, "c": 19.502}, "sites": [["Eu", "2a", 0, 0, 0], ["Eu", "4e", 0, 0, 0.3416], ["S", "4e", 0, 0, 0.1941], ["F", "8g", 0, 0.5, 0.0683]], "relaxed_in": "r²SCAN", "starting_structure": "a calculated one from the Materials Project"}, "values": {"mean_charges_e": {"Eu": 1.92, "S": -1.21, "F": -0.83}, "charges_of_unlike_sites_e": {"Eu1": 2.09, "Eu2": 1.83}, "mean_basin_volumes_Å3": {"Eu": 16.4, "S": 26.0, "F": 13.2}}, "ground_state": {"method": "r²SCAN", "program": "our DFT code", "energy_above_hull_meV_per_atom": 13, "magnetic_order": "ferromagnetic", "kind_of_order_is_decided_in_this_method": false}, "notes_on_the_results": {"notes": ["The remaining notes are on the crystal's structure and ground state.", "Its Eu has a moment of about 6 μB, which marks it as trivalent, or nearly so. The real trivalent ion has no moment in its ground state, since its orbital moment, which is left out here, cancels its spin. r²SCAN also puts its one empty majority-spin 4f level at or just above the Fermi level, which closes any real gap or makes it far too narrow.", "The magnetic order is undecided, since the lowest states are too close to rank with confidence.", "r²SCAN puts europium's filled 4f states too high, which often closes a gap, and then makes its magnetic order unreliable. In that functional the crystal's electrons nearly fill whole bands, so the real one may well be a semiconductor."]}, "run_times": {"this_property": ["Our DFT code, r²SCAN single point with Bader charges (9 atoms, 800 k-points, spin-polarised): 36 s on 16 vCPUs (AMD EPYC)."]}}